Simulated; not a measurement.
{"formula": "NiCu6", "space_group": "R-3m", "property": "plasma frequency and Fermi velocity", "method": {"name": "r²SCAN", "program": "The DFT code and BoltzTraP2 26.3.1", "known_error": "In our tests on 28 metals, its plasma frequencies missed the measured ones by 13% in the median and were mostly too high, most of all in the magnets Fe and FeSn, at 1.7 and 2.6 times the measured."}, "notes": ["BoltzTraP2 interpolated the bands from 266 irreducible k-points. The sums over the Fermi surface are at 300 K, without spin–orbit coupling. The plasma frequency is Drude's, unscreened. All electrons are taken to have one mean free path λ, which isn't calculated. Correlations that make electrons heavier are left out."], "structure": {"cell": {"a": 3.998, "c": 17.146}, "sites": [["Ni", "3a", 0, 0, 0], ["Cu", "6c", 0, 0, 0.1424], ["Cu", "6c", 0, 0, 0.2856], ["Cu", "6c", 0, 0, 0.4274]], "relaxed_in": "r²SCAN", "starting_structure": "a calculated one from the Alexandria database"}, "values": {"plasma_frequency_eV": 6.64, "rms_fermi_velocity_1e5_m_per_s": 7.44, "resistivity_times_mean_free_path_1e-16_ohm_m2": 8.49, "lowest_plasma_frequency_eV": 6.34, "highest_plasma_frequency_eV": 6.79, "resistivity_times_mean_free_path_along_best_axis_1e-16_ohm_m2": 8.21, "resistivity_times_mean_free_path_along_worst_axis_1e-16_ohm_m2": 9.1}, "ground_state": {"method": "r²SCAN", "program": "dft", "energy_above_hull_meV_per_atom": 50, "magnetic_order": "none"}, "notes_on_the_results": {"notes": ["The plasma frequency is 6.79 eV in the ab plane and 6.34 along c, with a root mean square of 6.64. On their own k-mesh, these sums have 0.34 states per eV and atom at the Fermi level.", "The resistivity times λ is 8.21 × 10⁻¹⁶ Ω m² in the ab plane and 9.10 along c, with a harmonic mean of 8.49."]}, "run_times": {"this_property": ["r²SCAN single point with band energies, 3 runs (7 atoms, 675 k-points): from 17 s (bands at 132 k-points) to 35 s (bands at 266 k-points) on 4 vCPUs, summing to 77 s.", "BoltzTraP2, band interpolation and Boltzmann transport, 2 runs (7 atoms): 12 s (4 bands, 132 irreducible k-points) and 13 s (5 bands, 266 irreducible k-points) on 4 vCPUs (Intel Xeon).", "Together these used 6.8 vCPU-minutes."]}}